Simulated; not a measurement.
{"formula": "Na3Cd3OsO8", "space_group": "R-3m", "property": "electric field gradients and quadrupole couplings", "method": {"name": "r²SCAN", "program": "dft", "known_error": "These runs use the DFT code's usual PAW data, as the ground state did."}, "notes": ["The gradients are for atoms at rest. Vzz is the tensor's principal value of largest size. A coupling is the size of eQVzz/h, for the isotope's tabulated quadrupole moment Q (Stone, IAEA, INDC(NDS)-0833, 2021). A site's number counts its element's sites in the structure's order.", "Spin–orbit coupling is left out, which can move the gradients at and beside Os. In our tests it moved some heavy elements' by next to nothing, and Bi's in Bi₂Se₃ by over half.", "We haven't compared a gradient at Os with measurement, so the known error doesn't cover it.", "The gradients are those of the magnetic state, whose order, uneven filling of the orbitals or slight distortion can give a site a gradient or an asymmetry that the structure's symmetry forbids. Where it makes a site's atoms differ, the largest is given. An NQR line leaves out the hyperfine field of that order, which would split it.", "The gradient at Os depends on how its open d shell is filled, which spin–orbit coupling, left out here, can change. In our tests on four salts of Fe with nearly degenerate d orbitals, the splittings were mostly 1.6 to 3 times too large.", "The remaining notes are on the crystal's structure and ground state.", "Without a U, r²SCAN can turn an insulating oxide or halide with moments into a metal.", "The magnetic orders were compared without spin–orbit coupling, which is strong on Os, and can change which is lowest.", "r²SCAN can give a metal moments that are too large, or that the real one lacks, and can choose the wrong order."], "caution": "Some of these results are doubtful; see the notes after them.", "structure": {"cell": {"a": 6.657, "c": 15.99}, "sites": [["Na", "9d", 0.5, 0, 0.5], ["Cd", "9e", 0.5, 0, 0], ["Os", "3a", 0, 0, 0], ["O", "6c", 0, 0, 0.2664], ["O", "18h", 0.1347, 0.8653, 0.0682]], "relaxed_in": "r²SCAN", "starting_structure": "a calculated one from the Alexandria database"}, "values": {"sites": {"Na": {"Vzz_1e21_V_per_m2": -0.83, "asymmetry": 0.02, "isotope": "23Na", "quadrupole_coupling_size_MHz": 2.07, "highest_NQR_line_MHz": 1.04}, "Cd": {"Vzz_1e21_V_per_m2": -13.2, "asymmetry": 0.88}, "Os": {"Vzz_1e21_V_per_m2": 14.8, "asymmetry": 0.0, "Vzz_axis": "along c", "isotope": "189Os", "quadrupole_coupling_size_MHz": 308, "highest_NQR_line_MHz": 154}, "O1": {"Vzz_1e21_V_per_m2": -2.52, "asymmetry": 0.0, "isotope": "17O", "quadrupole_coupling_size_MHz": 1.56, "highest_NQR_line_MHz": 0.468}, "O2": {"Vzz_1e21_V_per_m2": 3.17, "asymmetry": 0.18, "isotope": "17O", "quadrupole_coupling_size_MHz": 1.96, "highest_NQR_line_MHz": 0.584}}}, "ground_state": {"method": "r²SCAN", "program": "dft", "energy_above_hull_meV_per_atom": 44, "magnetic_order": "ferromagnetic"}, "notes_on_the_results": {"notes": ["By Löwdin's projections in the DFT code, Os's d orbitals hold 5.51 electrons, and dxy + dx²−y² − (dxz + dyz)/2 − dz² is +0.13, with z along the axis of Vzz. These counts move charge from anions to cations, so they compare only between sites with like neighbours, and to about 0.03 electron. A positive imbalance makes Vzz more positive, but uneven p orbitals, which aren't counted, often outweigh it.", "At Na, Cd, O1 and O2, a coarser mesh of k-points may change the gradient by up to a quarter, or by 0.04 × 10²¹ V/m² where it is small.", "Where the asymmetry is near 1, Vzz's sign and axis say little.", "The remaining notes are on the crystal's structure and ground state.", "The Os ions lie on a symmetry axis and, by a rough count from the net moment, may have their d level partly filled. Uniform strains that split it led to no clearly lower state, but no run started from a Jahn–Teller distortion that alternates from ion to ion. So r²SCAN could have missed a gap that needs such a distortion, or an order of the orbitals or charges.", "The ground state's Fermi level lies about 0.3 eV above a gap of about 0.9 eV, with 1 electron between them for every 15 atoms."]}, "run_times": {"this_property": ["r²SCAN single point with electric field gradients (15 atoms, 1,024 k-points, spin-polarised): 36 s on 16 vCPUs (Intel Xeon).", "r²SCAN single point with electric field gradients on a coarser k-mesh as a check (15 atoms, 448 k-points, spin-polarised): 55 s on 4 vCPUs (Intel Xeon).", "r²SCAN single point (15 atoms, 8×8×8 k-mesh, spin-polarised): 54 s on 16 vCPUs (Intel Xeon).", "Together these used 28 vCPU-minutes."]}}